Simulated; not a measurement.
{"formula": "AuCl", "space_group": "I4_1/amd", "property": "large polarons", "method": {"name": "r²SCAN+rVV10, by Fröhlich's model and Feynman's solution of it, from the band masses, the Born charges and the vibrations at Γ, with the response to a field in r²SCAN", "program": "dft", "known_error": "In our tests on six simple semiconductors and halides, the electrons' coupling lay within 20% of the value that follows from measurements in five (listed by Devreese, arXiv:cond-mat/0004497) and was half of it in CuCl (whose measured phonon we took from memory), and holes, edges of d or f bands and compounds of Pb, Bi or Po weren't tested."}, "notes": ["Spin–orbit coupling is left out. Where an edge is made of the levels of Au, other than s levels, it can change that carrier's mass severalfold, and the other values change with the mass.", "Masses are in electron masses, at the polar phonons' energy from each band edge, and α is the Fröhlich coupling. The model leaves out short-range forces, which can trap a carrier whatever its α.", "The remaining notes are on the crystal's structure and ground state.", "In our tests on compounds of Rh, Ir, Pd, Pt or Au with oxygen or a halogen, the gap in r²SCAN+rVV10 was typically 30 to 50% narrower than HSE06's, which may itself be too wide.", "With spin–orbit coupling a gap in r²SCAN+rVV10 is usually too narrow, so it needn't be nearer the real one than the gap without."], "structure": {"origin_choice": 2, "cell": {"a": 6.723, "c": 8.588}, "sites": [["Au", "8c", 0, 0, 0], ["Cl", "8e", 0, 0.25, 0.1844]], "relaxed_in": "r²SCAN+rVV10", "starting_structure": "a calculated one from the Materials Project"}, "values": {"electron_frohlich_coupling": 0.177, "electron_polaron_binding_meV": 3.6, "electron_polaron_mass_m_e": 0.19, "hole_frohlich_coupling": 0.347, "hole_polaron_binding_meV": 7.2, "hole_polaron_mass_m_e": 0.45, "mean_longitudinal_polar_phonon_meV": 21}, "ground_state": {"method": "r²SCAN+rVV10", "program": "dft", "energy_above_hull_meV_per_atom": 9, "magnetic_order": "none"}, "notes_on_the_results": {"notes": ["ε∞ is 5.24 and ε₀ is 5.68, and 1/ε∞ − 1/ε₀, as a mean over directions, is 0.0150. The longitudinal polar modes that screen most lie between 6 and 41 meV. One mean stands for them only roughly.", "Electrons, at Γ: the conductivity mass is 0.18, and α uses ⟨√m⟩² = 0.18. Summed over the polar modes, α is 0.18, and with a mean phonon of 21 meV the length √(ħ/2mω) is 31.8 Å. The polaron is bound by 3.6 meV, and its mass is 0.19.", "Holes, at Γ: the conductivity mass is 0.41, and α uses ⟨√m⟩² = 0.64. Summed over the polar modes, α is 0.35, and with a mean phonon of 21 meV the length √(ħ/2mω) is 16.9 Å. The polaron is bound by 7.2 meV, and its mass is 0.45. With the band's anisotropy, the coupling is taken to add to the polaron's mass as α = 0.51 would in a round band. By direction and band, the masses run from about 0.15 to 2.2 or more, so one mass stands for them only roughly."]}, "run_times": {"this_property": ["r²SCAN+rVV10 finite-difference Γ-point phonons with their ground state (8 atoms, 72 k-points): 18 s on 16 vCPUs (Intel Xeon).", "r²SCAN DFPT permittivity and Born charges with their ground state (8 atoms, 72 k-points, 6×6×6 k-mesh for the density and further k-points of its own for the field's response): 85 s on 4 vCPUs (AMD EPYC).", "r²SCAN+rVV10 single point with band energies (8 atoms, 75 k-points, bands at 49 k-points): 10 s on 4 vCPUs (Intel Xeon).", "Together these used 11 vCPU-minutes."]}}